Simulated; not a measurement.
{"formula": "ZnMnSe2", "space_group": "P3m1", "property": "orbital make-up of the electronic states", "method": {"name": "r²SCAN, with Löwdin's projections of the states", "program": "our DFT code", "known_error": "In our tests on 61 crystals, our DFT code and VASP agreed within 0.05 eV on a centre and 1 point on a share nine times in ten, but another choice of orbitals often changes a share by 10 to 60% of itself, and typically moves a centre by 0.1 eV, or by 0.3 for an early metal's d and 0.7 for a metal's p."}, "notes": ["Our DFT code projects the states on free atoms' orbitals, made orthogonal by Löwdin's method, and our own script averages over energy, so counts and shares are approximate.", "A shell's centre is the mean energy of the middle 80% of its filled states, over all its element's atoms, and its marks are the means around their 10% and 90% points. Its count includes its share of the bonds, so a formally empty shell has one too.", "In our tests against measurement (in arXiv:1505.05245 and arXiv:2007.11150), r²SCAN put the d states of Zn and Cd 1.6 to 3.2 eV too high.", "Energies are from the valence-band top, and states are counted down to −12 eV, or −17 for Zn 3d and Se 4p. A shell may have gaps between its marks, so its centre is a mean and needn't be a level. Weight in a distant band can pull a mark far out, and the centre too.", "The shares of the highest filled and the lowest empty state are means over any states that are degenerate with them. Those within 0.3 eV can differ, since a flatter band nearby can outweigh that state.", "These states are calculated without spin–orbit coupling, which would split Se 4p.", "The remaining notes are on the crystal's structure and ground state.", "r²SCAN can choose the wrong magnetic order, or give one to a crystal that really has none."], "caution": "Some of these results are doubtful; see the notes after them.", "structure": {"cell": {"a": 4.05, "c": 6.728}, "sites": [["Zn", "1a", 0, 0, 0], ["Mn", "1b", "1/3", "2/3", 0.4983], ["Se", "1a", 0, 0, 0.6341], ["Se", "1b", "1/3", "2/3", 0.1205]], "relaxed_in": "r²SCAN", "starting_structure": "a calculated one from the Alexandria database"}, "values": {"filled_shells": {"Zn 3d": {"electrons_per_atom": 10.0, "centre_eV": -6.51, "lower_mark_eV": -6.7, "upper_mark_eV": -6.1}, "Mn 3d": {"electrons_per_atom": 5.3, "centre_eV": -2.51, "lower_mark_eV": -3.7, "upper_mark_eV": -0.7}, "Se 4p": {"electrons_per_atom": 5.1, "centre_eV": -2.55, "lower_mark_eV": -4.8, "upper_mark_eV": -0.7}}, "shares_within_0.3_eV_of_the_valence_band_top_percent": {"Se 4p": 62, "Mn 3d": 33, "Zn 3d": 1, "the rest": 4}, "shares_within_0.3_eV_of_the_conduction_band_bottom_percent": {"Se 4p": 9, "Mn 3d": 8, "the rest": 83}, "shares_of_the_highest_filled_state_percent": {"Se 4p": 64, "Mn 3d": 31, "Zn 3d": 1, "the rest": 4}, "shares_of_the_lowest_empty_state_percent": {"Se 4p": 5, "Mn 3d": 2, "the rest": 92}}, "ground_state": {"method": "r²SCAN", "program": "our DFT code", "energy_above_hull_meV_per_atom": 15, "magnetic_order": "antiferromagnetic"}, "notes_on_the_results": {"notes": ["The rest of the states lies in shells that aren't named, such as most elements' outer s, or in no orbital, as between the atoms. At the conduction-band bottom it is so large that the named shells are a poor description. Most metals' empty p shells aren't projected on, so their neighbours' counts and shares take in part of that weight.", "The remaining notes are on the crystal's structure and ground state.", "A non-collinear magnetic order, of which none was calculated, is likely to be lower.", "In its magnetic order, a distortion shifts atoms by up to 0.02 Å, which is averaged out in the structure that is given.", "Without a U, the gap in r²SCAN of a compound with moments on an open d shell can be several times too narrow."]}, "run_times": {"this_property": ["Our DFT code, r²SCAN single point with density of states (16 atoms, 48 k-points, 504-point k-mesh for the density of states, spin-polarised): 1.8 min on 16 vCPUs (AMD EPYC)."]}}